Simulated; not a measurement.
{"formula": "PdSO4", "space_group": "C2/c", "property": "effective masses", "method": {"name": "r²SCAN without spin–orbit coupling or phonons, as the bare bands' conductivity masses, averaged over each edge's carriers at 300 K", "program": "The DFT code and BoltzTraP2 26.3.1"}, "notes": ["A carrier's mass is the harmonic mean over directions.", "The distance to the next band is the least at one k-point, among the states within 0.1 eV of the edge.", "Coordinates of k are in the reciprocal axes of the conventional cell.", "The remaining notes are on the crystal's structure and ground state.", "In our tests on compounds of Rh, Ir, Pd, Pt or Au with oxygen or a halogen, the gap in r²SCAN was typically 30 to 50% narrower than HSE06's, which may itself be too wide."], "caution": "Some of these results are doubtful; see the notes after them.", "values": {"electron_mass_mₑ": 3.9, "electron_masses_by_direction_mₑ": {"at 5° from the normal to the ab plane": 3.0, "along b": 3.8, "at 5° from a": 5.6}, "electron_density_of_states_mass_mₑ": 4.1, "effective_density_of_conduction_states_at_300_K_per_cm3": 2.1e+20, "conduction_bottom_at": "zone-boundary point k = (1, 0, 0)", "distance_to_the_next_conduction_band_eV": 0.34, "hole_mass_mₑ": 5.1, "hole_masses_by_direction_mₑ": {"at 9° from c": 2.7, "along b": 6.7, "at 9° from the normal to the bc plane": 14}, "hole_density_of_states_mass_mₑ": 5.8, "effective_density_of_valence_states_at_300_K_per_cm3": 3.5e+20, "valence_top_at": "zone-boundary point k = (1, 0, 0)", "distance_to_the_next_valence_band_eV": 0.06}, "structure": {"cell": {"a": 7.476, "b": 6.01, "c": 7.693, "beta": 99.64}, "sites": [["Pd", "4c", 0.25, 0.25, 0], ["S", "4e", 0, 0.078, 0.25], ["O", "8f", 0.0135, 0.2176, 0.0933], ["O", "8f", 0.1681, 0.0578, 0.7856]], "relaxed_in": "r²SCAN", "starting_structure": "a calculated one from the Materials Project"}, "ground_state": {"method": "r²SCAN", "program": "dft", "energy_above_hull_meV_per_atom": 9, "magnetic_order": "none"}, "notes_on_the_results": {"notes": ["The gap of these bands, 1.47 eV, is well under HSE06's with spin–orbit coupling, 3.14, so their edges may be other states than the real ones, or have other shapes.", "The remaining notes are on the crystal's structure and ground state.", "The crystal lies 9 meV per atom above another structure of this formula, one from OQMD in space group P4_2/m."], "on_the_method": {"known_error": "We have no test on bands as narrow as its electrons' and holes', whose masses depend strongly on the functional, and whose real carriers often hop as small polarons."}}, "run_times": {"this_property": ["r²SCAN single point with band energies, 5 runs (12 atoms, 63 k-points): from 3 s (bands at 95 k-points) to 9 s (bands at 276 k-points) on 16 vCPUs (AMD EPYC), summing to 31 s.", "BoltzTraP2, band interpolation and Boltzmann transport (12 atoms, 5 bands, 494 irreducible k-points): 7 s on 4 vCPUs (Intel Xeon).", "Together these used 8.7 vCPU-minutes."]}}